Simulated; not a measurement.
{"material": "amorphous SiO₂/largely crystalline HfO₂ with an oxide layer of Hg, at 3.6×10¹⁴ cations/cm²", "family": "thinner and thicker dipole layers between amorphous silica and largely crystalline hafnia", "design": {"dopant": "Hg", "codopant": null, "share": 50, "cations": 4}, "added_cations_1e14_per_cm2": {"Hg": 3.63}, "method": "Learned potentials made this structure. NEP89 quenched the two films, and PET-MAD relaxed them, and then, with every mass set to 25 u, melted the middle of the stack at 5000 K, held it at 3200 K for 4.5 ps, cooled it to 1400 K in 9 ps and then to 100 K, and relaxed it. r²SCAN at 500 eV (PAW, Γ point, dipole correction) then relaxed it for up to 12 steps, towards 0.12 eV/Å. Atoms tagged 0 stayed where the potentials put them, and those tagged 2 moved as one body. The undoped stacks' and crystalline oxides' values were calculated beforehand in the DFT code, with the same PAW files. A threshold shift is the vacuum step of a blank, which is the same stack with a layer of HfO₂, less this stack's. The blank's layer has as many cations as this one. What HSE06 adds to the blank is taken from a blank with eight. No cell was tested for whether bonds still join the silica to the hafnia.", "check_against_measurements": "At this dose the method failed its check. With La, Al and Y, mean shifts from the blank were 0.165 V off, where predicting no shift gives 0.166, though the three came out in the measured order. From the stack with no layer, which wasn't the check's zero, they were 0.05 V off. The measured values were interpolated or scaled from other doses, and the other elements and quantities are unchecked at this one. No measured shift was compared for Hg.", "limits": "There is no silicon channel, gate metal or fixed charge, and the layer was put at the interface by hand. The potentials have no explicit long-range electrostatics. PET-MAD's energies favour large dipoles more than r²SCAN's do, so it probably exaggerates differences between layers. The slab's free faces can set its gap. The melt's height is fixed by an assumed volume for each oxide, which the added thickness mostly repeats.", "note": "This is one small glass. Its step scatters from glass to glass by 0.6 to 1.2 V, depending on the layer, so only the mean of many is a prediction. A state's shares are as the DFT code divides it among the atoms, and another division would give other shares.", "zero_of_the_shifts": "The blank only adds HfO₂ to HfO₂, which should shift nothing, yet its vacuum step lies 0.21 ± 0.05 V from that of the stack with no layer, for an unknown cause. So the zero of these shifts is unsure by about that much, and those from the blank were mostly more negative than the measured ones.", "threshold_shift_of_all_cells_V": {"mean": -0.625, "standard_error": 0.087, "cells": 96, "mean_from_the_stack_with_no_layer": -0.365}, "r2SCAN": {"vacuum_step_hafnia_less_silica_eV": 0.82, "slab_gap_eV": 2.632, "highest_filled_state_shares": {"Si": 0.0, "O": 0.94, "Hf": 0.06, "Hg": 0.0}, "lowest_empty_state_shares": {"Si": 0.26, "O": 0.59, "Hf": 0.01, "Hg": 0.14}, "threshold_shift_V": -2.167, "largest_force_left_eV_per_angstrom": 0.577, "dopants": {"Hg": {"effective_coordination_number": 2.14, "oxygen_bond_angstrom": 2.016, "share_of_its_oxygens_on_Si": 0.22, "share_of_its_oxygens_on_Hf": 0.78}}, "Si_O_Si_bridges": 45, "oxygens_on_one_Si": 5, "O_O_bonds": 0}, "structure_from_the_learned_potentials": {"cell_angstrom": [10.5, 10.5, 28.0], "elements": "Si O Si O O Si Si O Si O O O O Si O Si O O O O Si O Si O O Si Si Si O O O O Si O O Si O O O Si O O O Si O Si O O O O O O O Si Si O O O O O O O Si Si Si O Si O O Si O O Hf Hf Hf Hf Hf O O O Hf Hf O Hf Hf O O O O O O Hf O O O O O O Hf Hf O Hf O O O O O O Hf O O O Hf O Hf O Hf Hf O O O O O Hf O Hf O O O O O Hf Hf O Hf Hf O O O O O O O O O Hg Hg O Hg Hg O O", "tags": "11110010100100000000010111100001010100101010001010110011000111111111001122212222211122112112121211111212111212122212112122121212122112212111212211111111", "positions_angstrom": [[7.037, 4.796, 9.263], [4.086, 3.61, 11.768], [0.92, 1.52, 12.696], [10.104, 1.331, 11.775], [0.617, 8.298, 5.963], [5.634, 7.336, 8.643], [4.218, 4.864, 10.742], [6.863, 6.361, 9.093], [7.45, 6.7, 13.06], [8.092, 10.269, 8.039], [0.619, 5.64, 6.098], [5.009, 7.976, 9.997], [3.835, 1.949, 5.472], [0.667, 4.243, 6.929], [4.625, 6.351, 7.817], [8.202, 0.136, 6.445], [4.425, 3.103, 7.714], [7.179, 9.641, 5.633], [0.771, 4.534, 8.527], [8.822, 2.155, 8.673], [4.677, 1.736, 8.552], [5.571, 4.421, 9.909], [8.435, 2.931, 7.306], [2.308, 9.784, 10.316], [7.155, 5.053, 13.101], [4.877, 7.64, 11.592], [3.442, 2.196, 11.348], [1.352, 7.004, 6.559], [7.817, 1.752, 6.322], [5.42, 7.312, 5.471], [9.778, 3.491, 6.606], [8.674, 6.733, 11.91], [3.579, 0.453, 6.116], [6.268, 7.612, 12.383], [2.006, 3.444, 6.496], [2.956, 10.028, 11.891], [9.753, 10.49, 5.964], [1.272, 7.04, 8.192], [3.768, 8.675, 12.209], [5.799, 8.831, 6.037], [3.995, 0.774, 11.926], [2.869, 7.014, 6.01], [1.897, 2.382, 11.731], [7.788, 0.97, 9.088], [6.238, 1.427, 8.876], [0.658, 9.84, 6.46], [8.368, 4.673, 10.182], [2.009, 0.063, 5.906], [0.304, 5.964, 10.565], [0.725, 9.852, 8.07], [7.905, 0.647, 10.667], [8.486, 10.298, 13.176], [3.978, 0.544, 7.694], [3.627, 3.347, 6.318], [9.383, 5.421, 11.217], [7.796, 7.319, 14.475], [5.976, 8.555, 7.63], [4.214, 4.76, 5.719], [7.401, 4.099, 7.829], [9.591, 4.336, 12.393], [7.844, 2.402, 12.758], [3.691, 1.995, 9.783], [8.303, 3.875, 13.316], [1.377, 5.753, 9.35], [8.545, 1.026, 12.139], [4.344, 6.125, 11.731], [0.96, 9.433, 9.564], [3.38, 0.948, 14.782], [4.566, 9.791, 5.555], [4.319, 6.324, 6.215], [1.662, 0.012, 12.743], [2.867, 5.302, 9.855], [6.867, 4.237, 20.997], [9.454, 2.484, 22.096], [4.204, 9.486, 22.088], [2.577, 0.723, 16.601], [9.456, 9.484, 22.093], [8.307, 0.737, 22.521], [5.458, 5.985, 20.512], [2.736, 5.986, 20.708], [1.62, 4.237, 21.0], [2.868, 5.618, 18.16], [2.748, 9.361, 17.485], [1.311, 6.783, 15.443], [9.453, 5.983, 22.095], [5.498, 4.24, 22.472], [8.448, 6.124, 17.38], [6.924, 3.958, 18.779], [0.248, 7.739, 22.462], [6.724, 8.204, 18.612], [1.628, 0.786, 18.833], [1.62, 7.737, 20.992], [0.985, 5.115, 14.421], [8.306, 4.237, 22.524], [1.462, 7.494, 18.925], [0.247, 4.232, 22.469], [0.228, 7.825, 16.768], [6.391, 2.73, 16.526], [0.297, 3.658, 15.503], [0.709, 9.388, 18.16], [0.566, 2.159, 14.112], [6.869, 7.732, 20.993], [0.842, 8.121, 14.082], [2.733, 2.489, 20.712], [4.109, 4.059, 18.017], [1.448, 4.179, 18.985], [1.531, 2.536, 16.732], [0.209, 2.479, 20.514], [5.394, 2.524, 18.402], [7.988, 5.983, 20.702], [9.664, 0.578, 18.372], [5.455, 2.495, 20.512], [6.871, 0.737, 20.994], [2.733, 9.488, 20.7], [8.077, 9.828, 18.373], [5.496, 0.738, 22.46], [0.346, 2.35, 18.437], [4.653, 8.884, 18.213], [8.307, 7.73, 22.521], [6.752, 0.789, 18.901], [7.983, 2.488, 20.707], [3.057, 7.74, 22.519], [4.298, 0.996, 17.691], [4.204, 2.488, 22.098], [9.539, 3.36, 17.244], [1.618, 0.736, 20.994], [4.042, 7.14, 18.642], [3.057, 0.735, 22.519], [9.431, 8.323, 18.769], [0.206, 9.488, 20.508], [5.498, 7.737, 22.465], [7.065, 7.552, 16.413], [10.185, 6.513, 18.338], [3.056, 4.24, 22.529], [4.206, 5.987, 22.098], [7.697, 4.264, 16.968], [5.456, 9.482, 20.505], [8.041, 9.352, 16.472], [0.726, 10.388, 16.316], [3.122, 6.341, 16.203], [0.213, 5.982, 20.515], [6.389, 5.568, 16.083], [0.247, 0.732, 22.468], [7.98, 9.484, 20.711], [0.816, 5.398, 16.966], [0.022, 8.394, 12.323], [9.675, 10.144, 14.934], [5.333, 8.476, 16.426], [5.004, 1.996, 15.242], [4.496, 4.863, 15.403], [10.221, 8.864, 10.315], [8.745, 3.853, 14.879]]}, "structure_after_r2SCAN": {"cell_angstrom": [10.5, 10.5, 28.0], "elements": "Si O Si O O Si Si O Si O O O O Si O Si O O O O Si O Si O O Si Si Si O O O O Si O O Si O O O Si O O O Si O Si O O O O O O O Si Si O O O O O O O Si Si Si O Si O O Si O O Hf Hf Hf Hf Hf O O O Hf Hf O Hf Hf O O O O O O Hf O O O O O O Hf Hf O Hf O O O O O O Hf O O O Hf O Hf O Hf Hf O O O O O Hf O Hf O O O O O Hf Hf O Hf Hf O O O O O O O O O Hg Hg O Hg Hg O O", "tags": "11110010100100000000010111100001010100101010001010110011000111111111001122212222211122112112121211111212111212122212112122121212122112212111212211111111", "positions_angstrom": [[7.043, 4.794, 9.264], [4.002, 3.575, 11.74], [0.876, 1.314, 12.598], [10.063, 1.102, 11.688], [0.617, 8.298, 5.963], [5.634, 7.336, 8.643], [4.217, 4.829, 10.738], [6.863, 6.361, 9.093], [7.531, 6.532, 12.999], [8.092, 10.269, 8.039], [0.619, 5.64, 6.098], [5.044, 7.955, 10.01], [3.835, 1.949, 5.472], [0.667, 4.243, 6.929], [4.625, 6.351, 7.817], [8.202, 0.136, 6.445], [4.425, 3.103, 7.714], [7.179, 9.641, 5.633], [0.771, 4.534, 8.527], [8.822, 2.155, 8.673], [4.677, 1.736, 8.552], [5.59, 4.394, 9.925], [8.435, 2.931, 7.306], [2.408, 9.688, 10.254], [7.21, 4.899, 12.949], [4.947, 7.579, 11.605], [3.391, 2.151, 11.32], [1.352, 7.004, 6.559], [7.817, 1.752, 6.322], [5.42, 7.312, 5.471], [9.778, 3.491, 6.606], [8.748, 6.627, 11.865], [3.579, 0.453, 6.116], [6.34, 7.479, 12.381], [2.006, 3.444, 6.496], [3.026, 9.952, 11.856], [9.753, 10.49, 5.964], [1.272, 7.04, 8.192], [3.875, 8.641, 12.21], [5.799, 8.831, 6.037], [3.998, 0.752, 11.893], [2.869, 7.014, 6.01], [1.837, 2.251, 11.682], [7.788, 0.97, 9.088], [6.238, 1.427, 8.876], [0.658, 9.84, 6.46], [8.411, 4.65, 10.103], [2.009, 0.063, 5.906], [0.356, 5.883, 10.576], [0.725, 9.852, 8.07], [7.865, 0.503, 10.616], [8.36, 10.173, 13.153], [3.978, 0.544, 7.694], [3.627, 3.347, 6.318], [9.43, 5.308, 11.187], [7.97, 7.053, 14.423], [5.976, 8.555, 7.63], [4.214, 4.76, 5.719], [7.401, 4.099, 7.829], [9.602, 4.149, 12.287], [7.804, 2.265, 12.594], [3.663, 1.981, 9.756], [8.309, 3.69, 13.209], [1.404, 5.739, 9.345], [8.498, 0.861, 12.088], [4.352, 6.087, 11.716], [1.012, 9.379, 9.553], [3.39, 0.27, 14.683], [4.566, 9.791, 5.555], [4.319, 6.324, 6.215], [1.659, -0.156, 12.619], [2.901, 5.291, 9.809], [6.724, 3.638, 20.882], [9.312, 1.885, 21.98], [4.061, 8.888, 21.973], [2.501, 0.165, 16.475], [9.314, 8.885, 21.978], [8.165, 0.139, 22.406], [5.315, 5.386, 20.397], [2.594, 5.387, 20.593], [1.478, 3.638, 20.884], [2.691, 4.944, 18.096], [2.654, 8.754, 17.26], [1.153, 6.347, 15.326], [9.311, 5.384, 21.98], [5.356, 3.641, 22.356], [8.32, 5.518, 17.355], [6.795, 3.382, 18.639], [0.105, 7.14, 22.346], [6.617, 7.667, 18.447], [1.537, 0.177, 18.68], [1.478, 7.139, 20.876], [0.699, 4.75, 14.315], [8.164, 3.638, 22.408], [1.321, 6.928, 18.784], [0.105, 3.634, 22.354], [-0.017, 7.286, 16.613], [6.327, 2.143, 16.395], [0.214, 3.26, 15.483], [0.581, 8.808, 18.01], [0.524, 1.842, 14.04], [6.727, 7.133, 20.878], [1.202, 7.702, 13.913], [2.591, 1.89, 20.596], [3.976, 3.465, 17.95], [1.302, 3.565, 18.877], [1.445, 1.986, 16.616], [0.067, 1.88, 20.398], [5.284, 1.944, 18.294], [7.846, 5.384, 20.586], [9.58, -0.002, 18.26], [5.312, 1.896, 20.397], [6.728, 0.138, 20.878], [2.591, 8.889, 20.585], [7.965, 9.327, 18.319], [5.354, 0.14, 22.345], [0.268, 1.744, 18.318], [4.555, 8.195, 18.001], [8.165, 7.131, 22.406], [6.623, 0.246, 18.786], [7.84, 1.89, 20.592], [2.915, 7.142, 22.403], [4.199, 0.422, 17.559], [4.062, 1.89, 21.983], [9.427, 2.756, 17.135], [1.476, 0.138, 20.879], [3.912, 6.496, 18.452], [2.914, 0.136, 22.404], [9.286, 7.756, 18.634], [0.064, 8.889, 20.392], [5.355, 7.138, 22.349], [7.21, 7.065, 16.366], [10.046, 5.947, 18.294], [2.914, 3.641, 22.413], [4.063, 5.389, 21.982], [7.625, 3.653, 16.852], [5.314, 8.884, 20.39], [7.878, 8.975, 16.394], [0.607, 9.848, 16.165], [2.856, 5.587, 16.093], [0.07, 5.383, 20.399], [6.63, 5.023, 15.663], [0.105, 0.133, 22.352], [7.838, 8.885, 20.596], [0.668, 4.864, 16.905], [0.26, 8.125, 12.266], [9.552, 9.88, 14.835], [5.302, 7.629, 16.24], [5.084, 1.187, 15.15], [4.712, 5.207, 15.589], [10.318, 8.761, 10.32], [8.715, 3.496, 14.766]]}, "run_times": ["melt and quench of 2 cells with the learned potential PET-MAD, 64 runs (152 atoms): 1,968 to 5,319 s each on 4 vCPUs (AMD EPYC, Intel Xeon).", "r²SCAN relaxation, 122 runs (152 atoms): 125 to 1,780 s each on 16 vCPUs (AMD EPYC, Intel Xeon).", "HSE06 single point, 4 runs (152 atoms): 335 to 426 s each on 16 vCPUs (AMD EPYC)."]}